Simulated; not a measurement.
{"formula": "HfAu6In", "space_group": "C2/m", "property": "relaxed structure and formation energy", "method": {"name": "r²SCAN", "program": "our DFT code", "known_error": "On alloys and other crystals with few anions or none in our tests, it missed measured formation enthalpies by 0.05 eV per atom and volumes by 1.5% on average. Its competing phases and elements may have used any of our builds. Put on one zero, their energies agreed within 0.13 meV per atom in nine of ten, but about one magnetic run in fifty ended in another state."}, "notes": ["A learned potential took the relaxation's first steps, and DFT finished it. No distortion of lower symmetry was looked for, except any that an order of spins or orbitals brings, so the crystal may be unstable against one.", "The values with spin–orbit coupling rest on a further run, with no atom moved. All the others leave it out. In our tests on six compounds, our DFT code and VASP differed by 0.01 eV per atom on average in the coupling's effect on the formation energy.", "The hull is built from a list of measured and predicted phases of these elements, in the same method. Most of those were relaxed by a learned potential and then loosely by DFT, which in a few left the potential's cell as it was.", "In our tests the cohesive energies of 22 transition metals missed by 0.4 eV per atom on average, and a compound carries its elements' errors in proportion.", "The states at the Fermi level are averaged over about 0.1 eV.", "A label such as Au1 counts that element's sites, in the structure's order.", "The formation energy is relative to hcp Hf, fcc Au and tetragonal In.", "Our list of phases has no other structure of this formula, so none was compared."], "values": {"formation_energy_eV_per_atom": -0.311, "energy_above_hull_meV_per_atom": 30, "cohesive_energy_eV_per_atom": 3.97, "band_gap_eV": 0.0, "states_at_fermi_level_per_eV_per_atom": 0.21, "unenhanced_sommerfeld_coefficient_mJ_per_K2_per_mol_of_atoms": 0.48, "density_g_per_cm3": 16.83, "volume_Å3_per_atom": 18.19, "magnetic_order": "none", "formation_energy_with_spin_orbit_eV_per_atom": -0.325, "band_gap_with_spin_orbit_eV": 0.0, "states_at_fermi_level_with_spin_orbit_per_eV_per_atom": 0.21, "dimensions_of_bonding": 3, "is_polar": false, "nearest_neighbours_Å": {"Au–Au": 2.89, "Hf–Au": 2.91, "Au–In": 2.94}, "neighbours": {"Hf": "12 Au at 2.91 to 2.94 Å [cuboctahedron]", "Au1": "1 Hf at 2.91 Å, 8 Au at 2.91 to 3.04 Å and 3 In (1 at 2.94 and 2 at 2.98 Å) [cuboctahedron]", "Au2": "8 Au at 2.89 to 3.00 Å, 3 Hf (1 at 2.92 and 2 at 2.93 Å) and 1 In at 3.03 Å [cuboctahedron]", "Au3": "8 Au at 2.89 to 3.04 Å, 2 Hf at 2.94 Å and 2 In at 2.97 Å [cuboctahedron]", "In": "12 Au at 2.94 to 3.03 Å [cuboctahedron]"}, "lowest_mixture_of_other_formulas": [{"formula": "HfAu4", "space_group": "Pnma", "share_of_atoms": 0.625, "formation_energy_eV_per_atom": -0.433, "structure_is_by_analogy": true}, {"formula": "Au10In3", "space_group": "P6_3/m", "share_of_atoms": 0.232, "formation_energy_eV_per_atom": -0.131, "structure_is_from": "the Materials Project"}, {"formula": "AuIn", "space_group": "Cmcm", "share_of_atoms": 0.143, "formation_energy_eV_per_atom": -0.28, "structure_is_from": "our own calculations"}], "energy_above_that_mixture_meV_per_atom": 30}, "structure": {"cell": {"a": 9.261, "b": 4.183, "c": 8.341, "beta": 115.74}, "sites": [["Hf", "2a", 0, 0, 0], ["Au", "4i", 0.2454, 0, 0.366], ["Au", "4i", 0.2545, 0, 0.8822], ["Au", "4i", 0.4971, 0, 0.7518], ["In", "2c", 0, 0, 0.5]], "relaxed_in": "r²SCAN", "before_relaxation": {"source": "a calculated one from the Alexandria database", "space_group": "C2/m", "cell": {"a": 9.375, "b": 4.238, "c": 8.36, "beta": 115.73}, "sites": [["Hf", "2a", 0, 0, 0], ["Au", "4i", 0.2448, 0, 0.3661], ["Au", "4i", 0.2553, 0, 0.8826], ["Au", "4i", 0.4978, 0, 0.7525], ["In", "2c", 0, 0, 0.5]]}}, "notes_on_the_results": {"notes": ["No lower state came from starting with parallel or opposed spins."]}, "run_times": {"relaxation_and_ground_state": ["The learned potential PET-MAD, first guess at the structure, which DFT may not use (8 atoms): 11 s on 4 vCPUs (AMD EPYC).", "Our DFT code, r²SCAN single point, 7 runs (8 atoms): from 8 s (64 k-points, spin-polarised) to 25 s (240 k-points, spin-polarised, light settings) on 4 vCPUs (AMD EPYC), summing to 2.0 min.", "Our DFT code, r²SCAN single point, 5 runs: from 13 s (8 atoms, 576 k-points) to 23 s (16 atoms, 120 k-points, spin-polarised, light settings) on 16 vCPUs (AMD EPYC), summing to 83 s.", "Our DFT code, r²SCAN relaxation (8 atoms, 288 k-points, 6 steps): 15 s on 16 vCPUs (AMD EPYC).", "Our DFT code, r²SCAN single point with band energies (8 atoms, 375 k-points, bands at 432 k-points): 19 s on 16 vCPUs (AMD EPYC).", "Our DFT code, r²SCAN single point with density of states (8 atoms, 144 k-points, 1,152-point k-mesh for the density of states): 14 s on 16 vCPUs (AMD EPYC).", "Our DFT code, r²SCAN+SOC single point with density of states (8 atoms, 144 k-points, 1,152-point k-mesh for the density of states): 49 s on 16 vCPUs (AMD EPYC).", "Together these used 57 vCPU-minutes."]}}